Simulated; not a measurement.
{"formula": "Re3B", "space_group": "Cmcm", "property": "relaxed structure and ground state", "method": {"name": "rVV10", "program": "VASP 6.6.1", "in_general": "The crystal is relaxed with density functional theory in VASP, a plane-wave PAW code, using rVV10, a nonlocal van der Waals functional, with spin. DFT starts from a learned potential's guess (PET-MAD or PET-OMat) where that lies near the starting structure, and from the starting structure too where the guess goes far. A few collinear magnetic orders are tried wherever a moment survives, and the relaxation keeps the starting symmetry unless such an order lowers it. All this is at 0 K, for perfectly ordered crystals, without zero-point energy, spin–orbit coupling or a Hubbard U. VASP gives the energies, forces and stresses, and our own optimiser moves the atoms and the cell, with the stress corrected for the finite cutoff.", "caveats": ["This is the usual orthorhombic Re₃B. A monoclinic form has been made under high pressure, of which we have no coordinates."]}, "values": {"volume_Å3_per_atom": 12.81, "density_g_per_cm3": 18.45, "formation_energy_eV_per_atom": -0.172, "band_gap_eV": 0.0, "magnetic_order": "none"}, "structure": {"cell": {"a": 2.928, "b": 9.46, "c": 7.4}, "sites": [["Re", "4c", 0, 0.0765, 0.25], ["Re", "8f", 0, 0.3665, 0.0655], ["B", "4c", 0, 0.7549, 0.25]], "relaxed_in": "rVV10", "starting_structure": "a measured one from the Crystallography Open Database", "before_relaxation": {"space_group": "Cmcm", "cell": {"a": 2.89, "b": 9.313, "c": 7.258}, "sites": [["Re", "4c", 0, 0.0738, 0.25], ["Re", "8f", 0, 0.3655, 0.062], ["B", "4c", 0, 0.756, 0.25]]}}, "measured": ["Measured at an unlisted temperature: a = 2.890 Å, b = 9.313 Å and c = 7.258 Å (Acta Chemica Scandinavica, 1960; COD 1511311). The relaxed volume is 4.9% larger. In the measured cell, the relaxed fractional coordinates put every atom within 0.03 Å of its measured place."], "notes_on_the_results": {"notes": ["Relaxed Re₃B: space group Cmcm, 8 atoms in the primitive cell, 12.81 Å³ per atom, 18.45 g/cm³", "Neighbours: Re1 has 2 B at 2.23 Å (82° apart) and 12 Re at 2.81 to 3.06 Å. Re2 has 3 B (2 at 2.26 and 1 at 2.60 Å, the nearest two 81° apart) and 11 Re at 2.71 to 3.06 Å. B has 8 Re (2 at 2.23, 4 at 2.26 and 2 at 2.60 Å).", "Formation energy: −0.172 eV per atom, from hcp Re (space group P6_3/mmc) and α-rhombohedral B (space group R-3m).", "Magnetism: no moments. No lower state came from starting with parallel spins.", "Band gap (rVV10): none, so it is a metal. The density of states at the Fermi level, averaged over about 0.1 eV, is 0.58 per eV per atom."]}, "run_times": {"this_calculation": ["VASP, rVV10 single point, 4 runs (8 atoms): from 64 s (288 k-points, light settings) to 91 s (432 k-points) on 16 vCPUs, summing to 5.1 min.", "The learned potential PET-OMat, finite-difference Hessian to precondition DFT's relaxation (8 atoms): 11 s on 4 vCPUs (AMD EPYC).", "VASP, rVV10 relaxation (8 atoms, 192 k-points, 5 steps): 5.1 min on 16 vCPUs (AMD EPYC).", "VASP, rVV10 single point with band energies (8 atoms, 432 k-points, bands at 209 k-points): 2.0 min on 16 vCPUs (Intel Xeon).", "Together these used 3.2 vCPU-hours."]}}